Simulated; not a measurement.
{"series": "Knocking Al, kicked with any ligands of its own, off bare Al(111), along the normal, after a modification (added O)", "what_changes": "the coverage, and with it the site", "about": "These values are gathered from the members' own records, and the series may have further members that aren't given here. A pair of members is compared in the methods that have both. The methods disagree on it if two put it in opposite orders, each by more than any stated margin, and it's otherwise too close to tell if one is within that margin. Signs are counted likewise. A percentage is null where the mean size is within the margin. Agreement between methods doesn't show that they're right.", "quantities": [{"quantity": "the least kick that takes it off, in eV", "methods_and_checks": ["Molecular dynamics in r²SCAN in VASP, on few k-points, with each threshold found to within 3%. Where surfaces are compared, each has one site, chosen for its few bonds to the host, and beside a foreign atom if any is. It needn't be the easiest site. A group's atoms all get the same velocity, and the threshold for a recoil of just one of them could be quite different. A sample was searched again in other functionals. Three thresholds in r²SCAN were checked against electron-beam damage. A threshold's largest part is the energy to free an atom, which was checked by 24 elements' cohesive energies, without zero-point or spin–orbit terms. In r²SCAN those are a mean of 0.36 eV (6%) off, and the differences between elements 0.51 eV (25%), of which 94% have the right sign. The three thresholds meet the marks that were set beforehand, but those differences miss theirs, of 20%, so a comparison between elemental solids is rough."], "members": [{"member": "none: Al from atom 59, with 9 bonds to Al", "r²SCAN": 4.41}, {"member": "1 in the cell, or 1.2 per nm²: Al from atom 54, with 10 bonds to Al and O", "r²SCAN": 5.09}, {"member": "3 in the cell, or 3.6 per nm²: Al from atom 55, with 8 bonds to Al and O", "r²SCAN": 6.66}, {"member": "4 in the cell, or 4.8 per nm²: Al from atom 51, with 10 bonds to Al and O", "r²SCAN": 6.58}, {"member": "6 in the cell, or 7.3 per nm²: Al from atom 49, with 10 bonds to Al and O", "r²SCAN": 6.89}, {"member": "9 in the cell, or 10.9 per nm²: Al from atom 48, with 12 bonds to Al and O", "r²SCAN": 9.03}, {"member": "12 in the cell, or 14.5 per nm²: Al from atom 48, with 12 bonds to Al and O", "r²SCAN": 9.98}]}, {"quantity": "the frozen removal energy, in eV", "methods_and_checks": ["In VASP, on few k-points. The energy to take the kicked atoms far away with every atom frozen, theirs and the slab's, as single points on the r²SCAN structure. The slab and the free atoms are each neutral, and each the lowest that a few starting spins led to. The other methods start from r²SCAN's electronic states, and only rVV10 has long-range dispersion. Nothing relaxes, so it's more than a desorption energy. It can't be measured."], "members": [{"member": "none: Al from atom 59, with 9 bonds to Al", "r²SCAN": 4.2, "r²SCAN+rVV10": 4.36, "PBEsol": 4.41, "RPBE": 3.64}, {"member": "1 in the cell, or 1.2 per nm²: Al from atom 54, with 10 bonds to Al and O", "r²SCAN": 4.95, "r²SCAN+rVV10": 5.11, "PBEsol": 5.1, "RPBE": 4.17}, {"member": "3 in the cell, or 3.6 per nm²: Al from atom 55, with 8 bonds to Al and O", "r²SCAN": 6.25, "r²SCAN+rVV10": 6.43, "PBEsol": 6.26, "RPBE": 5.2}, {"member": "4 in the cell, or 4.8 per nm²: Al from atom 51, with 10 bonds to Al and O", "r²SCAN": 6.22, "r²SCAN+rVV10": 6.4, "PBEsol": 6.24, "RPBE": 5.17}, {"member": "6 in the cell, or 7.3 per nm²: Al from atom 49, with 10 bonds to Al and O", "r²SCAN": 6.33, "r²SCAN+rVV10": 6.53, "PBEsol": 6.33, "RPBE": 5.27}, {"member": "9 in the cell, or 10.9 per nm²: Al from atom 48, with 12 bonds to Al and O", "r²SCAN": 8.03, "r²SCAN+rVV10": 8.22, "PBEsol": 7.85, "RPBE": 6.62}, {"member": "12 in the cell, or 14.5 per nm²: Al from atom 48, with 12 bonds to Al and O", "r²SCAN": 8.06, "r²SCAN+rVV10": 8.24, "PBEsol": 7.86, "RPBE": 6.62}], "agreement": {"margin": 0.1, "all methods": {"on_each_member's_sign": {"agree": 7, "disagree": 0}, "on_each_pair's_order": {"agree": 17, "disagree": 0, "too_close_to_tell": 4}}, "r²SCAN+rVV10 against r²SCAN": {"on_each_member's_sign": {"agree": 7, "disagree": 0}, "on_each_pair's_order": {"agree": 18, "disagree": 0, "too_close_to_tell": 3}, "mean_difference": 0.179, "mean_absolute_difference_as_percent_of_the_mean_size": 2.8, "mean_absolute_difference_in_changes_between_members_as_percent_of_their_mean_size": 1.0}, "PBEsol against r²SCAN": {"on_each_member's_sign": {"agree": 7, "disagree": 0}, "on_each_pair's_order": {"agree": 17, "disagree": 0, "too_close_to_tell": 4}, "mean_difference": 0.00143, "mean_absolute_difference_as_percent_of_the_mean_size": 1.7, "mean_absolute_difference_in_changes_between_members_as_percent_of_their_mean_size": 10.7}, "RPBE against r²SCAN": {"on_each_member's_sign": {"agree": 7, "disagree": 0}, "on_each_pair's_order": {"agree": 17, "disagree": 0, "too_close_to_tell": 4}, "mean_difference": -1.05, "mean_absolute_difference_as_percent_of_the_mean_size": 16.7, "mean_absolute_difference_in_changes_between_members_as_percent_of_their_mean_size": 21.9}}}]}